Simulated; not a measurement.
{"material": "amorphous Al₀.₆P₀.₄O₁.₉ on GaN", "family": "amorphous insulators on GaN and silicon carbide", "design": {"channel": "GaN", "host": "Al", "guest": "P", "share": 0.4, "nitrogen": 0}, "what": "one periodic stack of amorphous Al₀.₆P₀.₄O₁.₉ and GaN(0001), with two interfaces", "formula": "Al25Ga120H18N120O89P17", "method": "Quenched from the melt with the learned potential PET-MAD, and partly relaxed in r²SCAN with the channel's inner planes held. The barriers use this stack's line-up, HSE06 edges for the channel, and dielectric-dependent PBE0 edges for the vibrating glass. The channel is two mirrored halves, whose backs are capped with hydrogen and face each other across a gap.", "check_against_measurements": {"summary": "Barriers for holes were compared with 18 photoemission values from three groups, mostly of simple oxides on GaN. A change of insulator within one group's values was 0.63 eV off, against 1.03 eV for predicting no change, but among the metal oxides alone it was hardly better than predicting no change. Barriers for electrons failed the same check (1.6 eV off, no better than no change), and oxynitrides, the interface's own dipole and the other properties are unchecked.", "properties": {"barrier for holes": {"bar": "missed, with an error in a change of 0.63 eV, where 0.5 was allowed and predicting no change gives 1.03", "least_change_taken_as_resolved": "0.65 eV"}}, "failed": {"barrier for electrons": "an error in a change of 1.63 eV, against a bar of 0.50 and 1.60 for predicting no change"}}, "known_limit": "Against 12 measured cases on GaN and SiC, ten of this method's conduction edges were within about 0.8 eV, as often high as low. MgO's was about 3 eV too low, and that of an oxide of Al and Ti 1.5 eV too high. So a change in the barrier for electrons between insulators was no better than predicting none.", "caveats": ["By our own rule, a cell is partly crystallised if its cations' strongest Bragg peak is over half a perfect crystal's. Glassy ones have 0.15 to 0.4 of it, and some lie between.", "The hybrid's gaps of these glasses can miss those of real films by about 2 eV either way. Silica's is 9.9 eV against a measured 8.9 (Afanas'ev and Stesmans, 2000), and MgO's barriers on GaN are 2.3 eV for holes and 0.1 for electrons, against a measured 1.2 and 2.8 (Supardan and colleagues, 2019)."], "against_photoemission": "This very pair wasn't compared. In the check's Al₂O₃ on GaN, the insulator's conduction edge over the channel's valence edge is 0.13 eV above the median of 3 series of measurements (whose values span 0.8 eV), and the barrier for holes is within 0.1 eV of the median of 2 series of measurements (whose values span 0.8 eV). In the check's Al₀.₆₄Ti₀.₃₆O₁.₆₈ on GaN, the insulator's conduction edge over the channel's valence edge is 1.55 eV above one group's measured value, and the barrier for holes is 0.66 eV above one group's measured value. This design may miss by another amount.", "quench_ps": 13.8, "partly_crystallised": false, "strongest_bragg_peak_of_the_cations": 0.252, "barriers_ev": {"electrons": 3.867, "holes": 1.598}, "r2scan_gap_at_one_k_point_ev": 1.818, "largest_force_left_ev_angstrom": 0.058, "structure_from_learned_potential": {"lattice_angstrom": [[9.567, 5.524, 0.0], [-9.567, 5.524, 0.0], [0.0, 0.0, 47.415]], "sites_fractional": [["Ga", 0.0018, 0.5067, 0.5914], ["Ga", 0.1633, 0.83, 0.5923], ["Ga", 0.983, 0.9877, 0.5945], ["Ga", 0.1666, 0.3299, 0.5905], ["Ga", 0.3384, 0.6665, 0.5941], ["Ga", 0.3263, 0.164, 0.5902], ["Ga", 0.498, 0.4982, 0.5906], ["Ga", 0.6793, 0.843, 0.5929], ["Ga", 0.4949, 0.9959, 0.59], ["Ga", 0.6617, 0.3346, 0.5877], ["Ga", 0.8268, 0.6707, 0.5942], ["Ga", 0.8325, 0.1765, 0.5905], ["N", 0.1717, 0.6682, 0.5786], ["N", 0.3273, 0.997, 0.5784], ["N", 0.1607, 0.1637, 0.5773], ["N", 0.3316, 0.4975, 0.5786], ["N", 0.5054, 0.8328, 0.5791], ["N", 0.4951, 0.3316, 0.5761], ["N", 0.6626, 0.6661, 0.5785], ["N", 0.8361, 0.0156, 0.5769], ["N", 0.662, 0.1664, 0.5779], ["N", 0.8325, 0.5034, 0.579], ["N", 0.996, 0.8292, 0.5793], ["N", 0.003, 0.3407, 0.5788], ["Ga", 0.1683, 0.6673, 0.5374], ["Ga", 0.3318, 0.9994, 0.5369], ["Ga", 0.1652, 0.1659, 0.5369], ["Ga", 0.3331, 0.4999, 0.5372], ["Ga", 0.5012, 0.8322, 0.5376], ["Ga", 0.4986, 0.3332, 0.5359], ["Ga", 0.6666, 0.6668, 0.5373], ["Ga", 0.8344, 0.0019, 0.5367], ["Ga", 0.6663, 0.1658, 0.5363], ["Ga", 0.8342, 0.502, 0.5372], ["Ga", 0.9994, 0.8333, 0.5378], ["Ga", 0.0008, 0.3343, 0.537], ["N", 0.0, 0.5, 0.5235], ["N", 0.1667, 0.8333, 0.5235], ["N", 0.0, 0.0, 0.5235], ["N", 0.1667, 0.3333, 0.5235], ["N", 0.3333, 0.6667, 0.5235], ["N", 0.3333, 0.1667, 0.5235], ["N", 0.5, 0.5, 0.5235], ["N", 0.6667, 0.8333, 0.5235], ["N", 0.5, 0.0, 0.5235], ["N", 0.6667, 0.3333, 0.5235], ["N", 0.8333, 0.6667, 0.5235], ["N", 0.8333, 0.1667, 0.5235], ["Ga", 0.0, 0.5, 0.4822], ["Ga", 0.1667, 0.8333, 0.4822], ["Ga", 0.0, 0.0, 0.4822], ["Ga", 0.1667, 0.3333, 0.4822], ["Ga", 0.3333, 0.6667, 0.4822], ["Ga", 0.3333, 0.1667, 0.4822], ["Ga", 0.5, 0.5, 0.4822], ["Ga", 0.6667, 0.8333, 0.4822], ["Ga", 0.5, 0.0, 0.4822], ["Ga", 0.6667, 0.3333, 0.4822], ["Ga", 0.8333, 0.6667, 0.4822], ["Ga", 0.8333, 0.1667, 0.4822], ["N", 0.1667, 0.6667, 0.4687], ["N", 0.3333, 1.0, 0.4687], ["N", 0.1667, 0.1667, 0.4687], ["N", 0.3333, 0.5, 0.4687], ["N", 0.5, 0.8333, 0.4687], ["N", 0.5, 0.3333, 0.4687], ["N", 0.6667, 0.6667, 0.4687], ["N", 0.8333, 1.0, 0.4687], ["N", 0.6667, 0.1667, 0.4687], ["N", 0.8333, 0.5, 0.4687], ["N", 0.0, 0.8333, 0.4687], ["N", 1.0, 0.3333, 0.4687], ["Ga", 0.1667, 0.6667, 0.4274], ["Ga", 0.3333, 1.0, 0.4274], ["Ga", 0.1667, 0.1667, 0.4274], ["Ga", 0.3333, 0.5, 0.4274], ["Ga", 0.5, 0.8333, 0.4274], ["Ga", 0.5, 0.3333, 0.4274], ["Ga", 0.6667, 0.6667, 0.4274], ["Ga", 0.8333, 1.0, 0.4274], ["Ga", 0.6667, 0.1667, 0.4274], ["Ga", 0.8333, 0.5, 0.4274], ["Ga", 0.0, 0.8333, 0.4274], ["Ga", 1.0, 0.3333, 0.4274], ["N", 0.0, 0.5, 0.4139], ["N", 0.1667, 0.8333, 0.4139], ["N", 0.0, 0.0, 0.4139], ["N", 0.1667, 0.3333, 0.4139], ["N", 0.3333, 0.6667, 0.4139], ["N", 0.3333, 0.1667, 0.4139], ["N", 0.5, 0.5, 0.4139], ["N", 0.6667, 0.8333, 0.4139], ["N", 0.5, 0.0, 0.4139], ["N", 0.6667, 0.3333, 0.4139], ["N", 0.8333, 0.6667, 0.4139], ["N", 0.8333, 0.1667, 0.4139], ["Ga", 0.0, 0.5, 0.3726], ["Ga", 0.1667, 0.8333, 0.3726], ["Ga", 0.0, 0.0, 0.3726], ["Ga", 0.1667, 0.3333, 0.3726], ["Ga", 0.3333, 0.6667, 0.3726], ["Ga", 0.3333, 0.1667, 0.3726], ["Ga", 0.5, 0.5, 0.3726], ["Ga", 0.6667, 0.8333, 0.3726], ["Ga", 0.5, 0.0, 0.3726], ["Ga", 0.6667, 0.3333, 0.3726], ["Ga", 0.8333, 0.6667, 0.3726], ["Ga", 0.8333, 0.1667, 0.3726], ["N", 0.1667, 0.6667, 0.3591], ["N", 0.3333, 1.0, 0.3591], ["N", 0.1667, 0.1667, 0.3591], ["N", 0.3333, 0.5, 0.3591], ["N", 0.5, 0.8333, 0.3591], ["N", 0.5, 0.3333, 0.3591], ["N", 0.6667, 0.6667, 0.3591], ["N", 0.8333, 1.0, 0.3591], ["N", 0.6667, 0.1667, 0.3591], ["N", 0.8333, 0.5, 0.3591], ["N", 0.0, 0.8333, 0.3591], ["N", 1.0, 0.3333, 0.3591], ["H", 0.3333, 1.0, 0.3376], ["H", 0.1667, 0.1667, 0.3376], ["H", 0.3333, 0.5, 0.3376], ["H", 0.5, 0.8333, 0.3376], ["H", 0.6667, 0.6667, 0.3376], ["H", 0.6667, 0.1667, 0.3376], ["H", 0.8333, 0.5, 0.3376], ["H", 0.0, 0.8333, 0.3376], ["H", 1.0, 0.3333, 0.3376], ["Ga", 0.9993, 0.4989, 0.9996], ["Ga", 0.1644, 0.8315, 0.0008], ["Ga", 0.9974, 0.0014, 0.9989], ["Ga", 0.1674, 0.3389, 0.0012], ["Ga", 0.3408, 0.673, 0.9997], ["Ga", 0.3335, 0.1603, 0.999], ["Ga", 0.4986, 0.4991, 0.0007], ["Ga", 0.6714, 0.8416, 0.0002], ["Ga", 0.4996, 0.0003, 0.0039], ["Ga", 0.6626, 0.3285, 0.9998], ["Ga", 0.8333, 0.6657, 0.0014], ["Ga", 0.8331, 0.1712, 0.001], ["N", 0.1696, 0.6661, 0.0128], ["N", 0.3286, 0.9959, 0.0148], ["N", 0.1677, 0.1682, 0.0114], ["N", 0.3363, 0.5044, 0.0138], ["N", 0.5046, 0.8352, 0.015], ["N", 0.4954, 0.331, 0.0134], ["N", 0.6669, 0.6694, 0.0123], ["N", 0.837, 0.0051, 0.0139], ["N", 0.6657, 0.1683, 0.0151], ["N", 0.83, 0.4962, 0.0134], ["N", 0.9984, 0.836, 0.0137], ["N", 0.0018, 0.3375, 0.0145], ["Ga", 0.1674, 0.6663, 0.0544], ["Ga", 0.3323, 0.9995, 0.0554], ["Ga", 0.167, 0.1667, 0.054], ["Ga", 0.334, 0.501, 0.0549], ["Ga", 0.5006, 0.833, 0.0555], ["Ga", 0.4993, 0.3326, 0.0546], ["Ga", 0.6667, 0.6673, 0.0545], ["Ga", 0.8341, 0.0009, 0.0549], ["Ga", 0.6672, 0.1676, 0.0555], ["Ga", 0.8328, 0.4987, 0.0546], ["Ga", 0.0001, 0.8342, 0.0548], ["Ga", 0.0002, 0.3343, 0.0551], ["N", 0.0, 0.5, 0.0683], ["N", 0.1667, 0.8333, 0.0683], ["N", 0.0, 0.0, 0.0683], ["N", 0.1667, 0.3333, 0.0683], ["N", 0.3333, 0.6667, 0.0683], ["N", 0.3333, 0.1667, 0.0683], ["N", 0.5, 0.5, 0.0683], ["N", 0.6667, 0.8333, 0.0683], ["N", 0.5, 0.0, 0.0683], ["N", 0.6667, 0.3333, 0.0683], ["N", 0.8333, 0.6667, 0.0683], ["N", 0.8333, 0.1667, 0.0683], ["Ga", 0.0, 0.5, 0.1095], ["Ga", 0.1667, 0.8333, 0.1095], ["Ga", 0.0, 0.0, 0.1095], ["Ga", 0.1667, 0.3333, 0.1095], ["Ga", 0.3333, 0.6667, 0.1095], ["Ga", 0.3333, 0.1667, 0.1095], ["Ga", 0.5, 0.5, 0.1095], ["Ga", 0.6667, 0.8333, 0.1095], ["Ga", 0.5, 0.0, 0.1095], ["Ga", 0.6667, 0.3333, 0.1095], ["Ga", 0.8333, 0.6667, 0.1095], ["Ga", 0.8333, 0.1667, 0.1095], ["N", 0.1667, 0.6667, 0.1231], ["N", 0.3333, 1.0, 0.1231], ["N", 0.1667, 0.1667, 0.1231], ["N", 0.3333, 0.5, 0.1231], ["N", 0.5, 0.8333, 0.1231], ["N", 0.5, 0.3333, 0.1231], ["N", 0.6667, 0.6667, 0.1231], ["N", 0.8333, 1.0, 0.1231], ["N", 0.6667, 0.1667, 0.1231], ["N", 0.8333, 0.5, 0.1231], ["N", 0.0, 0.8333, 0.1231], ["N", 1.0, 0.3333, 0.1231], ["Ga", 0.1667, 0.6667, 0.1643], ["Ga", 0.3333, 1.0, 0.1643], ["Ga", 0.1667, 0.1667, 0.1643], ["Ga", 0.3333, 0.5, 0.1643], ["Ga", 0.5, 0.8333, 0.1643], ["Ga", 0.5, 0.3333, 0.1643], ["Ga", 0.6667, 0.6667, 0.1643], ["Ga", 0.8333, 1.0, 0.1643], ["Ga", 0.6667, 0.1667, 0.1643], ["Ga", 0.8333, 0.5, 0.1643], ["Ga", 0.0, 0.8333, 0.1643], ["Ga", 1.0, 0.3333, 0.1643], ["N", 0.0, 0.5, 0.1778], ["N", 0.1667, 0.8333, 0.1778], ["N", 0.0, 0.0, 0.1778], ["N", 0.1667, 0.3333, 0.1778], ["N", 0.3333, 0.6667, 0.1778], ["N", 0.3333, 0.1667, 0.1778], ["N", 0.5, 0.5, 0.1778], ["N", 0.6667, 0.8333, 0.1778], ["N", 0.5, 0.0, 0.1778], ["N", 0.6667, 0.3333, 0.1778], ["N", 0.8333, 0.6667, 0.1778], ["N", 0.8333, 0.1667, 0.1778], ["Ga", 0.0, 0.5, 0.2191], ["Ga", 0.1667, 0.8333, 0.2191], ["Ga", 0.0, 0.0, 0.2191], ["Ga", 0.1667, 0.3333, 0.2191], ["Ga", 0.3333, 0.6667, 0.2191], ["Ga", 0.3333, 0.1667, 0.2191], ["Ga", 0.5, 0.5, 0.2191], ["Ga", 0.6667, 0.8333, 0.2191], ["Ga", 0.5, 0.0, 0.2191], ["Ga", 0.6667, 0.3333, 0.2191], ["Ga", 0.8333, 0.6667, 0.2191], ["Ga", 0.8333, 0.1667, 0.2191], ["N", 0.1667, 0.6667, 0.2326], ["N", 0.3333, 1.0, 0.2326], ["N", 0.1667, 0.1667, 0.2326], ["N", 0.3333, 0.5, 0.2326], ["N", 0.5, 0.8333, 0.2326], ["N", 0.5, 0.3333, 0.2326], ["N", 0.6667, 0.6667, 0.2326], ["N", 0.8333, 1.0, 0.2326], ["N", 0.6667, 0.1667, 0.2326], ["N", 0.8333, 0.5, 0.2326], ["N", 0.0, 0.8333, 0.2326], ["N", 1.0, 0.3333, 0.2326], ["H", 0.3333, 1.0, 0.2541], ["H", 0.1667, 0.1667, 0.2541], ["H", 0.3333, 0.5, 0.2541], ["H", 0.5, 0.8333, 0.2541], ["H", 0.6667, 0.6667, 0.2541], ["H", 0.6667, 0.1667, 0.2541], ["H", 0.8333, 0.5, 0.2541], ["H", 0.0, 0.8333, 0.2541], ["H", 1.0, 0.3333, 0.2541], ["O", 0.6651, 0.0452, 0.8105], ["O", 0.4236, 0.4469, 0.7244], ["Al", 0.8035, 0.9349, 0.6561], ["O", 0.1806, 0.5674, 0.8362], ["Al", 0.9984, 0.8206, 0.8998], ["Al", 0.6623, 0.025, 0.8912], ["O", 0.8376, 0.2092, 0.9648], ["O", 0.9029, 0.3502, 0.8165], ["O", 0.9743, 0.276, 0.6864], ["O", 0.3756, 0.5879, 0.6919], ["Al", 0.0299, 0.1513, 0.7622], ["P", 0.9884, 0.6648, 0.9507], ["O", 0.4202, 0.6621, 0.7441], ["Al", 0.437, 0.5978, 0.9403], ["P", 0.3556, 0.5367, 0.7222], ["O", 0.5549, 0.7399, 0.9193], ["Al", 0.5138, 0.3462, 0.8856], ["O", 0.9948, 0.0053, 0.9585], ["O", 0.4548, 0.2753, 0.7621], ["Al", 0.557, 0.3994, 0.9398], ["O", 0.007, 0.5169, 0.632], ["P", 0.8395, 0.6844, 0.6632], ["P", 0.879, 0.1514, 0.7064], ["O", 0.3444, 0.2008, 0.8077], ["P", 0.9391, 0.3583, 0.7851], ["P", 0.9772, 0.9968, 0.8189], ["O", 0.3487, 0.6045, 0.7947], ["O", 0.9593, 0.0987, 0.6487], ["O", 0.9941, 0.5351, 0.9607], ["Al", 0.6818, 0.9306, 0.8332], ["Al", 0.7079, 0.2629, 0.7441], ["O", 0.176, 0.3996, 0.9643], ["O", 0.4152, 0.6048, 0.8454], ["O", 0.2133, 0.2436, 0.9322], ["O", 0.9746, 0.6737, 0.6705], ["O", 0.732, 0.1795, 0.8708], ["O", 0.6552, 0.6694, 0.8622], ["P", 0.5712, 0.9946, 0.7842], ["Al", 0.8369, 0.9398, 0.9365], ["O", 0.4044, 0.7095, 0.9619], ["O", 0.6081, 0.1062, 0.6676], ["O", 0.1681, 0.6365, 0.6715], ["Al", 0.9967, 0.4945, 0.8378], ["O", 0.5134, 0.4677, 0.6294], ["Al", 0.1687, 0.0721, 0.9405], ["O", 0.8063, 0.0581, 0.9158], ["O", 0.972, 0.1291, 0.7274], ["O", 0.8347, 0.3784, 0.7676], ["O", 0.6433, 0.9226, 0.6427], ["O", 0.1141, 0.0361, 0.6255], ["O", 0.9572, 0.6228, 0.8272], ["O", 0.6936, 0.8875, 0.9614], ["O", 0.8322, 0.8134, 0.9103], ["O", 0.4572, 0.9736, 0.6279], ["O", 0.0848, 0.4828, 0.7817], ["P", 0.5005, 0.3321, 0.6405], ["P", 0.5656, 0.6236, 0.8356], ["Al", 0.5477, 0.4439, 0.7481], ["O", 0.2322, 0.3778, 0.8237], ["O", 0.6082, 0.3014, 0.9621], ["O", 0.1942, 0.1709, 0.6736], ["P", 0.2877, 0.5339, 0.8241], ["O", 0.674, 0.3711, 0.8726], ["Al", 0.6571, 0.6903, 0.8987], ["O", 0.7842, 0.1948, 0.7213], ["O", 0.6104, 0.6004, 0.7653], ["O", 0.4233, 0.9314, 0.7957], ["O", 0.3201, 0.1058, 0.9608], ["O", 0.7271, 0.5926, 0.6841], ["O", 0.4834, 0.2461, 0.9173], ["Al", 0.6744, 0.4188, 0.6924], ["O", 0.1107, 0.0909, 0.8347], ["O", 0.2105, 0.2257, 0.7663], ["P", 0.779, 0.3274, 0.8815], ["O", 0.3544, 0.6447, 0.6309], ["O", 0.4959, 0.496, 0.9606], ["O", 0.8134, 0.87, 0.62], ["O", 0.3725, 0.2051, 0.6287], ["Al", 0.2779, 0.2507, 0.8355], ["O", 0.5959, 0.8831, 0.77], ["P", 0.0325, 0.7781, 0.8333], ["O", 0.6534, 0.3813, 0.7285], ["P", 0.3155, 0.1806, 0.7762], ["O", 0.5389, 0.0046, 0.9177], ["O", 0.3705, 0.2969, 0.866], ["O", 0.5158, 0.3288, 0.672], ["P", 0.1201, 0.1421, 0.647], ["O", 0.1435, 0.7809, 0.6311], ["O", 0.8408, 0.2384, 0.6296], ["Al", 0.4908, 0.1227, 0.942], ["O", 0.297, 0.4886, 0.9189], ["O", 0.4369, 0.8547, 0.6744], ["O", 0.8621, 0.0042, 0.8342], ["O", 0.9247, 0.4339, 0.871], ["O", 0.5448, 0.4971, 0.8215], ["O", 0.7864, 0.3175, 0.9141], ["Al", 0.8689, 0.2327, 0.9301], ["O", 0.1179, 0.7981, 0.9624], ["Al", 0.2555, 0.8796, 0.7836], ["P", 0.0766, 0.653, 0.6502], ["O", 0.1703, 0.8539, 0.8178], ["O", 0.9772, 0.0131, 0.7872], ["O", 0.0422, 0.3218, 0.9186], ["O", 0.4953, 0.9944, 0.9657], ["O", 0.793, 0.3855, 0.6767], ["O", 0.8079, 0.6307, 0.6329], ["O", 0.0391, 0.8006, 0.865], ["O", 0.1303, 0.9732, 0.9115], ["O", 0.794, 0.0166, 0.6896], ["Al", 0.724, 0.2637, 0.6515], ["O", 0.2583, 0.0269, 0.7683], ["O", 0.5887, 0.5079, 0.9091], ["O", 0.1475, 0.2965, 0.6318], ["O", 0.8514, 0.657, 0.9622], ["O", 0.873, 0.8315, 0.6695], ["O", 0.2131, 0.7434, 0.7617], ["Al", 0.3413, 0.6755, 0.6657], ["O", 0.6307, 0.3183, 0.6278], ["O", 0.9381, 0.2252, 0.7768], ["O", 0.5996, 0.1134, 0.7641], ["O", 0.2037, 0.473, 0.7327], ["O", 0.6186, 0.7563, 0.8156], ["O", 0.6201, 0.8979, 0.8669], ["Al", 0.9891, 0.2767, 0.6503], ["P", 0.1782, 0.3595, 0.933], ["Al", 0.5356, 0.8793, 0.9446], ["O", 0.9369, 0.8361, 0.8218], ["Al", 0.5406, 0.7026, 0.775], ["O", 0.9849, 0.6738, 0.9188], ["P", 0.5357, 0.9629, 0.6537], ["Al", 0.231, 0.5994, 0.7614]]}, "structure_after_r2scan": {"lattice_angstrom": [[9.567, 5.524, 0.0], [-9.567, 5.524, 0.0], [0.0, 0.0, 47.415]], "sites_fractional": [["Ga", 0.0029, 0.5078, 0.5919], ["Ga", 0.1648, 0.8301, 0.5921], ["Ga", 0.9887, 0.9885, 0.5934], ["Ga", 0.1675, 0.3306, 0.5905], ["Ga", 0.3404, 0.666, 0.5937], ["Ga", 0.3281, 0.1643, 0.5903], ["Ga", 0.4988, 0.498, 0.5908], ["Ga", 0.6799, 0.8434, 0.5932], ["Ga", 0.4953, 0.9948, 0.5899], ["Ga", 0.6646, 0.3367, 0.5877], ["Ga", 0.8278, 0.6779, 0.5958], ["Ga", 0.8345, 0.1772, 0.5906], ["N", 0.1735, 0.6684, 0.5787], ["N", 0.3289, 0.9975, 0.5783], ["N", 0.1631, 0.1653, 0.5771], ["N", 0.3326, 0.4966, 0.5783], ["N", 0.5064, 0.8328, 0.5786], ["N", 0.4969, 0.3318, 0.5762], ["N", 0.6623, 0.6656, 0.5786], ["N", 0.838, 0.0157, 0.5774], ["N", 0.6632, 0.1665, 0.5782], ["N", 0.8345, 0.5061, 0.5794], ["N", 0.9985, 0.8289, 0.5788], ["N", 0.0044, 0.3417, 0.5787], ["Ga", 0.1683, 0.6671, 0.5375], ["Ga", 0.3319, 0.9994, 0.5369], ["Ga", 0.1657, 0.1663, 0.5368], ["Ga", 0.3334, 0.4997, 0.5372], ["Ga", 0.5013, 0.8321, 0.5375], ["Ga", 0.4989, 0.3334, 0.536], ["Ga", 0.6667, 0.6666, 0.5376], ["Ga", 0.8343, 0.0019, 0.5369], ["Ga", 0.6663, 0.1659, 0.5366], ["Ga", 0.8347, 0.5028, 0.5377], ["Ga", 0.9993, 0.8324, 0.5377], ["Ga", 0.0011, 0.3348, 0.5371], ["N", 0.0, 0.5, 0.5235], ["N", 0.1667, 0.8333, 0.5235], ["N", 0.0, 0.0, 0.5235], ["N", 0.1667, 0.3333, 0.5235], ["N", 0.3333, 0.6667, 0.5235], ["N", 0.3333, 0.1667, 0.5235], ["N", 0.5, 0.5, 0.5235], ["N", 0.6667, 0.8333, 0.5235], ["N", 0.5, 0.0, 0.5235], ["N", 0.6667, 0.3333, 0.5235], ["N", 0.8333, 0.6667, 0.5235], ["N", 0.8333, 0.1667, 0.5235], ["Ga", 0.0, 0.5, 0.4822], ["Ga", 0.1667, 0.8333, 0.4822], ["Ga", 0.0, 0.0, 0.4822], ["Ga", 0.1667, 0.3333, 0.4822], ["Ga", 0.3333, 0.6667, 0.4822], ["Ga", 0.3333, 0.1667, 0.4822], ["Ga", 0.5, 0.5, 0.4822], ["Ga", 0.6667, 0.8333, 0.4822], ["Ga", 0.5, 0.0, 0.4822], ["Ga", 0.6667, 0.3333, 0.4822], ["Ga", 0.8333, 0.6667, 0.4822], ["Ga", 0.8333, 0.1667, 0.4822], ["N", 0.1667, 0.6667, 0.4687], ["N", 0.3333, 1.0, 0.4687], ["N", 0.1667, 0.1667, 0.4687], ["N", 0.3333, 0.5, 0.4687], ["N", 0.5, 0.8333, 0.4687], ["N", 0.5, 0.3333, 0.4687], ["N", 0.6667, 0.6667, 0.4687], ["N", 0.8333, 1.0, 0.4687], ["N", 0.6667, 0.1667, 0.4687], ["N", 0.8333, 0.5, 0.4687], ["N", 0.0, 0.8333, 0.4687], ["N", 1.0, 0.3333, 0.4687], ["Ga", 0.1667, 0.6667, 0.4274], ["Ga", 0.3333, 1.0, 0.4274], ["Ga", 0.1667, 0.1667, 0.4274], ["Ga", 0.3333, 0.5, 0.4274], ["Ga", 0.5, 0.8333, 0.4274], ["Ga", 0.5, 0.3333, 0.4274], ["Ga", 0.6667, 0.6667, 0.4274], ["Ga", 0.8333, 1.0, 0.4274], ["Ga", 0.6667, 0.1667, 0.4274], ["Ga", 0.8333, 0.5, 0.4274], ["Ga", 0.0, 0.8333, 0.4274], ["Ga", 1.0, 0.3333, 0.4274], ["N", 0.0, 0.5, 0.4139], ["N", 0.1667, 0.8333, 0.4139], ["N", 0.0, 0.0, 0.4139], ["N", 0.1667, 0.3333, 0.4139], ["N", 0.3333, 0.6667, 0.4139], ["N", 0.3333, 0.1667, 0.4139], ["N", 0.5, 0.5, 0.4139], ["N", 0.6667, 0.8333, 0.4139], ["N", 0.5, 0.0, 0.4139], ["N", 0.6667, 0.3333, 0.4139], ["N", 0.8333, 0.6667, 0.4139], ["N", 0.8333, 0.1667, 0.4139], ["Ga", 0.0, 0.5, 0.3726], ["Ga", 0.1667, 0.8333, 0.3726], ["Ga", 0.0, 0.0, 0.3726], ["Ga", 0.1667, 0.3333, 0.3726], ["Ga", 0.3333, 0.6667, 0.3726], ["Ga", 0.3333, 0.1667, 0.3726], ["Ga", 0.5, 0.5, 0.3726], ["Ga", 0.6667, 0.8333, 0.3726], ["Ga", 0.5, 0.0, 0.3726], ["Ga", 0.6667, 0.3333, 0.3726], ["Ga", 0.8333, 0.6667, 0.3726], ["Ga", 0.8333, 0.1667, 0.3726], ["N", 0.1667, 0.6667, 0.3591], ["N", 0.3333, 1.0, 0.3591], ["N", 0.1667, 0.1667, 0.3591], ["N", 0.3333, 0.5, 0.3591], ["N", 0.5, 0.8333, 0.3591], ["N", 0.5, 0.3333, 0.3591], ["N", 0.6667, 0.6667, 0.3591], ["N", 0.8333, 1.0, 0.3591], ["N", 0.6667, 0.1667, 0.3591], ["N", 0.8333, 0.5, 0.3591], ["N", 0.0, 0.8333, 0.3591], ["N", 1.0, 0.3333, 0.3591], ["H", 0.3333, 1.0, 0.3376], ["H", 0.1667, 0.1667, 0.3376], ["H", 0.3333, 0.5, 0.3376], ["H", 0.5, 0.8333, 0.3376], ["H", 0.6667, 0.6667, 0.3376], ["H", 0.6667, 0.1667, 0.3376], ["H", 0.8333, 0.5, 0.3376], ["H", 0.0, 0.8333, 0.3376], ["H", 1.0, 0.3333, 0.3376], ["Ga", 0.9991, 0.4981, 0.9995], ["Ga", 0.1642, 0.8306, 0.0005], ["Ga", 0.9965, 0.9999, 0.9985], ["Ga", 0.1663, 0.3372, 0.0011], ["Ga", 0.3403, 0.6714, 0.9995], ["Ga", 0.3323, 0.1583, 0.9986], ["Ga", 0.4979, 0.4971, 0.0004], ["Ga", 0.671, 0.84, 0.9999], ["Ga", 0.4994, 0.9988, 0.0036], ["Ga", 0.6618, 0.3271, 0.9994], ["Ga", 0.8334, 0.6647, 0.0012], ["Ga", 0.8326, 0.1698, 0.0007], ["N", 0.1695, 0.6654, 0.0128], ["N", 0.3287, 0.9947, 0.0146], ["N", 0.1669, 0.1668, 0.0113], ["N", 0.3357, 0.5029, 0.0136], ["N", 0.5043, 0.8338, 0.0148], ["N", 0.4948, 0.3294, 0.0132], ["N", 0.6665, 0.6676, 0.0122], ["N", 0.8365, 0.0037, 0.0138], ["N", 0.6655, 0.1673, 0.0149], ["N", 0.8296, 0.4951, 0.0133], ["N", 0.9987, 0.8353, 0.0136], ["N", 0.0011, 0.3365, 0.0143], ["Ga", 0.1674, 0.6663, 0.0543], ["Ga", 0.3323, 0.9994, 0.0553], ["Ga", 0.1668, 0.1664, 0.0538], ["Ga", 0.3339, 0.5009, 0.0547], ["Ga", 0.5006, 0.833, 0.0553], ["Ga", 0.4992, 0.3324, 0.0544], ["Ga", 0.6666, 0.6671, 0.0543], ["Ga", 0.8341, 0.0007, 0.0547], ["Ga", 0.6671, 0.1676, 0.0553], ["Ga", 0.8326, 0.4985, 0.0545], ["Ga", 0.0001, 0.8343, 0.0547], ["Ga", 0.9999, 0.3341, 0.0549], ["N", 0.0, 0.5, 0.0683], ["N", 0.1667, 0.8333, 0.0683], ["N", 0.0, 0.0, 0.0683], ["N", 0.1667, 0.3333, 0.0683], ["N", 0.3333, 0.6667, 0.0683], ["N", 0.3333, 0.1667, 0.0683], ["N", 0.5, 0.5, 0.0683], ["N", 0.6667, 0.8333, 0.0683], ["N", 0.5, 0.0, 0.0683], ["N", 0.6667, 0.3333, 0.0683], ["N", 0.8333, 0.6667, 0.0683], ["N", 0.8333, 0.1667, 0.0683], ["Ga", 0.0, 0.5, 0.1095], ["Ga", 0.1667, 0.8333, 0.1095], ["Ga", 0.0, 0.0, 0.1095], ["Ga", 0.1667, 0.3333, 0.1095], ["Ga", 0.3333, 0.6667, 0.1095], ["Ga", 0.3333, 0.1667, 0.1095], ["Ga", 0.5, 0.5, 0.1095], ["Ga", 0.6667, 0.8333, 0.1095], ["Ga", 0.5, 0.0, 0.1095], ["Ga", 0.6667, 0.3333, 0.1095], ["Ga", 0.8333, 0.6667, 0.1095], ["Ga", 0.8333, 0.1667, 0.1095], ["N", 0.1667, 0.6667, 0.1231], ["N", 0.3333, 1.0, 0.1231], ["N", 0.1667, 0.1667, 0.1231], ["N", 0.3333, 0.5, 0.1231], ["N", 0.5, 0.8333, 0.1231], ["N", 0.5, 0.3333, 0.1231], ["N", 0.6667, 0.6667, 0.1231], ["N", 0.8333, 1.0, 0.1231], ["N", 0.6667, 0.1667, 0.1231], ["N", 0.8333, 0.5, 0.1231], ["N", 0.0, 0.8333, 0.1231], ["N", 1.0, 0.3333, 0.1231], ["Ga", 0.1667, 0.6667, 0.1643], ["Ga", 0.3333, 1.0, 0.1643], ["Ga", 0.1667, 0.1667, 0.1643], ["Ga", 0.3333, 0.5, 0.1643], ["Ga", 0.5, 0.8333, 0.1643], ["Ga", 0.5, 0.3333, 0.1643], ["Ga", 0.6667, 0.6667, 0.1643], ["Ga", 0.8333, 1.0, 0.1643], ["Ga", 0.6667, 0.1667, 0.1643], ["Ga", 0.8333, 0.5, 0.1643], ["Ga", 0.0, 0.8333, 0.1643], ["Ga", 1.0, 0.3333, 0.1643], ["N", 0.0, 0.5, 0.1778], ["N", 0.1667, 0.8333, 0.1778], ["N", 0.0, 0.0, 0.1778], ["N", 0.1667, 0.3333, 0.1778], ["N", 0.3333, 0.6667, 0.1778], ["N", 0.3333, 0.1667, 0.1778], ["N", 0.5, 0.5, 0.1778], ["N", 0.6667, 0.8333, 0.1778], ["N", 0.5, 0.0, 0.1778], ["N", 0.6667, 0.3333, 0.1778], ["N", 0.8333, 0.6667, 0.1778], ["N", 0.8333, 0.1667, 0.1778], ["Ga", 0.0, 0.5, 0.2191], ["Ga", 0.1667, 0.8333, 0.2191], ["Ga", 0.0, 0.0, 0.2191], ["Ga", 0.1667, 0.3333, 0.2191], ["Ga", 0.3333, 0.6667, 0.2191], ["Ga", 0.3333, 0.1667, 0.2191], ["Ga", 0.5, 0.5, 0.2191], ["Ga", 0.6667, 0.8333, 0.2191], ["Ga", 0.5, 0.0, 0.2191], ["Ga", 0.6667, 0.3333, 0.2191], ["Ga", 0.8333, 0.6667, 0.2191], ["Ga", 0.8333, 0.1667, 0.2191], ["N", 0.1667, 0.6667, 0.2326], ["N", 0.3333, 1.0, 0.2326], ["N", 0.1667, 0.1667, 0.2326], ["N", 0.3333, 0.5, 0.2326], ["N", 0.5, 0.8333, 0.2326], ["N", 0.5, 0.3333, 0.2326], ["N", 0.6667, 0.6667, 0.2326], ["N", 0.8333, 1.0, 0.2326], ["N", 0.6667, 0.1667, 0.2326], ["N", 0.8333, 0.5, 0.2326], ["N", 0.0, 0.8333, 0.2326], ["N", 1.0, 0.3333, 0.2326], ["H", 0.3333, 1.0, 0.2541], ["H", 0.1667, 0.1667, 0.2541], ["H", 0.3333, 0.5, 0.2541], ["H", 0.5, 0.8333, 0.2541], ["H", 0.6667, 0.6667, 0.2541], ["H", 0.6667, 0.1667, 0.2541], ["H", 0.8333, 0.5, 0.2541], ["H", 0.0, 0.8333, 0.2541], ["H", 1.0, 0.3333, 0.2541], ["O", 0.6637, 0.0269, 0.8092], ["O", 0.4161, 0.4282, 0.7234], ["Al", 0.8084, 0.9262, 0.6542], ["O", 0.1745, 0.548, 0.8353], ["Al", 0.9941, 0.8119, 0.8992], ["Al", 0.6559, 0.0131, 0.8903], ["O", 0.8368, 0.2005, 0.9642], ["O", 0.8956, 0.3344, 0.8154], ["O", 0.9691, 0.2599, 0.6866], ["O", 0.3642, 0.5667, 0.6908], ["Al", 0.0183, 0.1301, 0.7617], ["P", 0.9874, 0.6618, 0.9506], ["O", 0.4117, 0.643, 0.7429], ["Al", 0.4333, 0.5918, 0.94], ["P", 0.347, 0.517, 0.7214], ["O", 0.5519, 0.7327, 0.919], ["Al", 0.5096, 0.3357, 0.8849], ["O", 0.992, 1.0, 0.9581], ["O", 0.4416, 0.2517, 0.7603], ["Al", 0.5497, 0.39, 0.9393], ["O", 0.0167, 0.5214, 0.6324], ["P", 0.8424, 0.6766, 0.664], ["P", 0.8696, 0.1322, 0.7057], ["O", 0.3388, 0.1856, 0.8067], ["P", 0.9325, 0.342, 0.7841], ["P", 0.9692, 0.9784, 0.8189], ["O", 0.3425, 0.5853, 0.7939], ["O", 0.961, 0.091, 0.647], ["O", 0.9917, 0.5316, 0.9608], ["Al", 0.6754, 0.9127, 0.8328], ["Al", 0.7001, 0.2444, 0.7434], ["O", 0.1719, 0.3923, 0.9641], ["O", 0.4097, 0.5863, 0.8446], ["O", 0.2139, 0.2387, 0.9321], ["O", 0.9795, 0.6701, 0.6712], ["O", 0.7233, 0.1676, 0.8702], ["O", 0.6509, 0.6598, 0.8619], ["P", 0.5646, 0.9767, 0.7837], ["Al", 0.8339, 0.9311, 0.9359], ["O", 0.4028, 0.7046, 0.9617], ["O", 0.6132, 0.0998, 0.6649], ["O", 0.1845, 0.6531, 0.6707], ["Al", 0.991, 0.4773, 0.8369], ["O", 0.5152, 0.4656, 0.6296], ["Al", 0.1657, 0.0656, 0.9399], ["O", 0.8008, 0.0474, 0.915], ["O", 0.9571, 0.1038, 0.727], ["O", 0.8286, 0.3612, 0.7663], ["O", 0.6573, 0.927, 0.6377], ["O", 0.1204, 0.035, 0.6244], ["O", 0.9528, 0.6072, 0.8273], ["O", 0.6919, 0.8809, 0.9611], ["O", 0.8273, 0.8034, 0.91], ["O", 0.4514, 0.9552, 0.6276], ["O", 0.0782, 0.4658, 0.7808], ["P", 0.5041, 0.3308, 0.6405], ["P", 0.5622, 0.6085, 0.8352], ["Al", 0.5368, 0.4224, 0.7478], ["O", 0.2275, 0.3594, 0.8227], ["O", 0.6044, 0.296, 0.9618], ["O", 0.1935, 0.1643, 0.6731], ["P", 0.2824, 0.5151, 0.8234], ["O", 0.6719, 0.3635, 0.8726], ["Al", 0.6521, 0.6808, 0.8983], ["O", 0.7716, 0.1729, 0.72], ["O", 0.5965, 0.5771, 0.7653], ["O", 0.4191, 0.9188, 0.7962], ["O", 0.3157, 0.099, 0.9607], ["O", 0.7317, 0.5866, 0.6854], ["O", 0.4797, 0.237, 0.9169], ["Al", 0.6757, 0.4114, 0.693], ["O", 0.1046, 0.0735, 0.8339], ["O", 0.1985, 0.2039, 0.7657], ["P", 0.7744, 0.3159, 0.881], ["O", 0.3603, 0.639, 0.6301], ["O", 0.4917, 0.4894, 0.9602], ["O", 0.8206, 0.8574, 0.6186], ["O", 0.376, 0.2037, 0.6287], ["Al", 0.2719, 0.2323, 0.8349], ["O", 0.5819, 0.8617, 0.7692], ["P", 0.0287, 0.7626, 0.8332], ["O", 0.647, 0.3651, 0.7285], ["P", 0.3045, 0.1598, 0.7755], ["O", 0.5357, 0.9964, 0.9174], ["O", 0.3651, 0.2804, 0.8653], ["O", 0.5188, 0.3263, 0.672], ["P", 0.1238, 0.1381, 0.6461], ["O", 0.1403, 0.785, 0.6308], ["O", 0.8482, 0.2419, 0.6295], ["Al", 0.4897, 0.1158, 0.9414], ["O", 0.2927, 0.4826, 0.9187], ["O", 0.4644, 0.845, 0.6735], ["O", 0.8549, 0.9824, 0.8354], ["O", 0.9206, 0.4189, 0.8703], ["O", 0.546, 0.4821, 0.822], ["O", 0.783, 0.3066, 0.9136], ["Al", 0.8651, 0.2218, 0.9294], ["O", 0.1177, 0.7949, 0.9622], ["Al", 0.2508, 0.862, 0.7837], ["P", 0.084, 0.6583, 0.6501], ["O", 0.1665, 0.8368, 0.8178], ["O", 0.9634, 0.9947, 0.7873], ["O", 0.0387, 0.3104, 0.9182], ["O", 0.4949, 0.99, 0.9655], ["O", 0.7944, 0.3792, 0.6773], ["O", 0.8089, 0.6203, 0.6339], ["O", 0.0355, 0.7879, 0.8648], ["O", 0.1229, 0.9659, 0.9111], ["O", 0.7879, 0.0019, 0.6873], ["Al", 0.7288, 0.263, 0.6512], ["O", 0.2462, 0.0054, 0.7685], ["O", 0.5814, 0.4976, 0.9085], ["O", 0.1492, 0.2932, 0.6318], ["O", 0.8519, 0.6564, 0.9622], ["O", 0.8743, 0.8242, 0.6692], ["O", 0.2106, 0.7272, 0.7616], ["Al", 0.3483, 0.6684, 0.6651], ["O", 0.6336, 0.3165, 0.6279], ["O", 0.931, 0.2089, 0.7759], ["O", 0.5937, 0.095, 0.7634], ["O", 0.1957, 0.4522, 0.7321], ["O", 0.6119, 0.7397, 0.815], ["O", 0.6109, 0.8852, 0.8662], ["Al", 0.99, 0.2675, 0.6507], ["P", 0.1753, 0.3523, 0.9329], ["Al", 0.5342, 0.8733, 0.9443], ["O", 0.9329, 0.8188, 0.8212], ["Al", 0.5297, 0.6823, 0.7743], ["O", 0.9836, 0.6682, 0.9188], ["P", 0.5447, 0.9556, 0.6516], ["Al", 0.2245, 0.5812, 0.7606]]}, "definitions": "The barrier for holes is the channel's valence edge less the insulator's, and that for electrons is the insulator's conduction edge less the channel's. By our own rule, the glass's valence edge passes over one filled level for every 20 anions, which in oxides usually puts it 0.2 to 0.7 eV under the highest, and with nitrogen can put it further. Its conduction edge passes over up to as many empty levels that are spread over fewer than ten atoms.", "run_times": ["r²SCAN and HSE06 on the channel's crystal (4 atoms): 11 s on 16 vCPUs (Intel Xeon).", "melt, quench and vibrations of the glass with PET-MAD, 6 runs (116 atoms): 2,844 to 3,034 s each on 4 vCPUs (AMD EPYC).", "r²SCAN relaxation of the glass in the DFT code, with no result: 338 s on 16 vCPUs (AMD EPYC).", "r²SCAN relaxation of the glass in the DFT code, 5 runs (116 atoms): 113 to 223 s each on 16 vCPUs (AMD EPYC).", "levels of the glass in the DFT code, once with HSE06 and twice with dielectric-dependent PBE0, 5 runs (116 atoms): 289 to 526 s each on 16 vCPUs (AMD EPYC, Intel Xeon).", "melt and quench of the insulator on the channel with PET-MAD, 10 runs (299 atoms): 737 to 2,264 s each on 16 vCPUs (AMD EPYC, Intel Xeon).", "r²SCAN relaxation of the stack in the DFT code, 10 runs (389 atoms): 384 to 886 s each on 16 vCPUs (AMD EPYC, Intel Xeon)."]}